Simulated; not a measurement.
{"formula": "MgGa2Te2Se2", "space_group": "P1", "property": "phonon spectrum", "method": {"name": "harmonic phonons by finite displacements in r²SCAN+rVV10", "program": "The DFT code for the forces and phonopy 4.13 for the dynamical matrices, with our own scripts for the force constants, their interpolation and the sums", "known_error": "In our tests of r²SCAN on insulators without moments, the highest optical frequency at Γ, without any longitudinal shift, was typically 1.3% from the measured one (91 crystals) and the entropy at 298 K 1.2% (62), with nine in ten within about 6 and 4%, but one soft polar mode was 30% too low. Those tests had phonopy's usual interpolation, and not this one, which hasn't been tested against measurement. It's least sure for the softest sound waves, which it can make too stiff or too soft, and so for the displacements, above all in layers, chains or molecules."}, "notes": ["The force constants are from frozen waves at 8 distinct wavevectors, on a superlattice that is at least 11 Å across.", "The LO–TO splitting is from Born charges and ε∞ found by perturbation theory with r²SCAN.", "The optical frequencies at Γ are without the shift of the longitudinal modes.", "The sums over the modes are given whether or not the crystal survives to each temperature, and leave out anharmonicity and thermal expansion.", "An instability between the calculated wavevectors could be missed, as could a weak one to a uniform strain.", "The Debye temperature is that of a Debye spectrum with the same mean frequency, and can lie far from the usual one, which rests on the sound waves.", "Wavevectors q are in the reciprocal axes of the conventional cell.", "The values leave out spin–orbit coupling.", "The remaining notes are on the crystal's structure and ground state.", "The gap in r²SCAN+rVV10 is typically 20 to 30% too narrow, by our tests.", "With spin–orbit coupling a gap in r²SCAN+rVV10 is usually too narrow, so it needn't be nearer the real one than the gap without."], "values": {"has_imaginary_modes": false, "highest_frequency_cm-1": 303, "optical_frequencies_at_gamma_cm-1": [67, 69, 87, 91, 94, 108, 116, 153, 168, 191, 210, 219, 229, 232, 238, 249, 260, 286], "highest_longitudinal_frequency_at_gamma_cm-1": 303, "frequencies_at_zone_boundary_cm-1": {"q = (0, 1/2, 1/2)": [35, 47, 66, 69, 71, 80, 87, 96, 104, 123, 142, 160, 190, 212, 221, 233, 238, 244, 246, 277, 287], "q = (1/2, 0, 1/2)": [35, 48, 62, 65, 76, 83, 86, 94, 104, 122, 143, 161, 191, 211, 221, 229, 238, 244, 260, 266, 289], "q = (1/2, 1/2, 0)": [38, 46, 52, 55, 60, 69, 83, 91, 109, 139, 156, 164, 193, 214, 224, 231, 234, 245, 253, 263, 290], "q = (1/2, 1/2, 1/2)": [39, 46, 50, 55, 62, 68, 84, 91, 110, 136, 157, 164, 195, 214, 222, 227, 239, 245, 250, 268, 288], "q = (1/2, 0, 0)": [41, 50, 60, 69, 73, 74, 88, 95, 108, 123, 139, 162, 193, 212, 226, 231, 232, 242, 250, 269, 289], "q = (0, 1/2, 0)": [42, 50, 58, 64, 72, 81, 88, 94, 108, 121, 142, 163, 193, 211, 227, 231, 236, 240, 248, 278, 282], "q = (0, 0, 1/2)": [54, 55, 60, 62, 70, 72, 75, 83, 90, 116, 152, 169, 200, 206, 223, 226, 239, 242, 266, 272, 297]}, "dispersion_cm-1": {"(ζ, 0, 0)": {"ζ = 0": [0, 0, 0, 67, 70, 87, 91, 95, 109, 116, 153, 168, 194, 213, 220, 232, 236, 238, 253, 260, 302], "ζ = 1/8*": [15, 19, 27, 67, 72, 82, 90, 95, 108, 117, 153, 167, 194, 213, 221, 232, 236, 239, 253, 261, 300], "ζ = 1/4*": [28, 35, 48, 66, 73, 78, 87, 94, 108, 118, 150, 165, 194, 212, 222, 232, 235, 241, 252, 264, 296], "ζ = 3/8*": [37, 46, 60, 64, 72, 78, 89, 93, 108, 120, 144, 162, 193, 212, 224, 231, 233, 242, 251, 268, 291], "ζ = 1/2": [41, 50, 60, 69, 73, 74, 88, 95, 108, 123, 139, 162, 193, 212, 226, 231, 232, 242, 250, 269, 289]}, "(0, ζ, 0)": {"ζ = 0": [0, 0, 0, 67, 69, 88, 91, 94, 110, 116, 154, 168, 195, 210, 223, 229, 234, 240, 250, 280, 289], "ζ = 1/8*": [15, 18, 25, 67, 71, 84, 88, 96, 108, 117, 153, 168, 195, 210, 224, 229, 234, 240, 250, 280, 288], "ζ = 1/4*": [29, 34, 46, 65, 74, 79, 85, 97, 107, 118, 150, 165, 194, 211, 225, 230, 235, 241, 250, 279, 285], "ζ = 3/8*": [38, 46, 58, 61, 73, 81, 86, 95, 108, 120, 145, 164, 193, 211, 226, 230, 236, 241, 249, 278, 282], "ζ = 1/2": [42, 50, 58, 64, 72, 81, 88, 94, 108, 121, 142, 163, 193, 211, 227, 231, 236, 240, 248, 278, 282]}, "(0, 0, ζ)": {"ζ = 0": [0, 0, 0, 67, 69, 87, 91, 95, 111, 116, 153, 168, 201, 210, 219, 229, 235, 239, 258, 260, 297], "ζ = 1/8*": [17, 17, 25, 67, 69, 85, 88, 93, 106, 119, 155, 167, 200, 209, 220, 229, 236, 240, 259, 262, 297], "ζ = 1/4*": [33, 33, 48, 67, 69, 79, 81, 86, 100, 121, 156, 165, 200, 208, 221, 228, 238, 242, 261, 266, 297], "ζ = 3/8*": [46, 47, 64, 65, 70, 73, 76, 79, 95, 119, 153, 167, 200, 207, 222, 227, 238, 242, 265, 270, 297], "ζ = 1/2": [54, 55, 60, 62, 70, 72, 75, 83, 90, 116, 152, 169, 200, 206, 223, 226, 239, 242, 266, 272, 297]}}, "density_of_states": {"bin_width_cm-1": 20, "percent_of_modes": [0, 4, 10, 15, 10, 5, 4, 6, 4, 5, 5, 14, 9, 5, 5, 0]}, "mean_frequency_cm-1": 153, "mean_frequency_by_element_cm-1": {"Mg": 236, "Ga": 169, "Te": 107, "Se": 142}, "debye_temperature_of_the_mean_frequency_K": 294, "widest_gap_cm-1": 21, "branch_groups": [{"branches": 12, "range_cm-1": [0, 169], "kinetic_energy_percent": {"Te": 42, "Se": 35, "Ga": 19}}, {"branches": 9, "range_cm-1": [190, 303], "kinetic_energy_percent": {"Ga": 41, "Mg": 28, "Se": 20, "Te": 11}}], "zero_point_energy_meV_per_atom": 28.5, "vibrational_free_energy_meV_per_atom": {"50 K": 27, "100 K": 22, "200 K": -1, "298 K": -35, "600 K": -182, "1000 K": -437}, "vibrational_entropy_J_per_K_mol_atoms": {"50 K": 6.0, "100 K": 14.9, "200 K": 28.6, "298 K": 37.7, "600 K": 54.6, "1000 K": 67.3}, "isochoric_heat_capacity_J_per_K_mol_atoms": {"50 K": 9.3, "100 K": 16.7, "200 K": 22.1, "298 K": 23.6, "600 K": 24.6, "1000 K": 24.8}, "isochoric_specific_heat_at_298_K_J_per_g_K": 0.286, "mean_on_site_force_constant_N_per_m": {"Mg": 87, "Ga": 141, "Te": 114, "Se": 119}, "rms_displacement_along_one_axis_at_298_K_Å": {"Mg": 0.127, "Ga": 0.115, "Te": 0.114, "Se": 0.114}, "rms_displacement_along_one_axis_at_0_K_Å": {"Mg": 0.062, "Ga": 0.046, "Te": 0.041, "Se": 0.046}, "rms_displacement_by_axis_at_298_K_Å": {"Mg": {"a": 0.122, "b": 0.122, "c": 0.131}, "Ga": {"a": 0.117, "b": 0.117, "c": 0.109}, "Te": {"a": 0.116, "b": 0.112, "c": 0.116}, "Se": {"a": 0.113, "b": 0.116, "c": 0.107}}}, "structure": {"cell": {"a": 5.917, "b": 5.981, "c": 6.946, "alpha": 114.32, "beta": 114.44, "gamma": 90.2}, "sites": [["Mg", "1a", 0, 0, 0], ["Ga", "1a", 0.2718, 0.7746, 0.497], ["Ga", "1a", 0.4998, 0.5415, 0.995], ["Te", "1a", 0.1136, 0.16, 0.7195], ["Te", "1a", 0.8678, 0.4167, 0.2758], ["Se", "1a", 0.4026, 0.8986, 0.2599], ["Se", "1a", 0.613, 0.6293, 0.7308]], "relaxed_in": "r²SCAN+rVV10", "starting_structure": "a calculated one from the Open Quantum Materials Database"}, "ground_state": {"method": "r²SCAN+rVV10", "program": "dft", "energy_above_hull_meV_per_atom": 37, "magnetic_order": "none"}, "notes_on_the_results": {"notes": ["For the interpolation, each force constant, apart from the dipoles' part, which is summed by Ewald's method, is shared among its pair's periodic images, with weights that fall as the seventh power of their distance, and the shares are then adjusted to meet Born and Huang's conditions of rotational invariance and zero stress. That leaves the modes at the superlattice's own wavevectors as they were calculated.", "The zone's boundary is listed only where a wave doubles the cell. The softest mode there has 53% of its kinetic energy on Te, 26% on Ga and 18% on Se.", "The dispersion's lines are in the reciprocal axes of the conventional cell, and run from Γ up to the wave that doubles the primitive cell. A point with * is interpolated, which is least sure for the lowest branches, and can make a real mode imaginary, or an imaginary one real. At ζ = 0 the longitudinal modes have their shift for that direction."]}, "run_times": {"this_property": ["r²SCAN+rVV10 single point, 190 runs: from 7 s (7 atoms, 192 k-points) to 65 s (14 atoms, 96 k-points) on 16 vCPUs, summing to 97 min.", "r²SCAN DFPT permittivity and Born charges with their ground state (7 atoms, 96 k-points, further k-points of its own for the field's response): 91 s on 16 vCPUs (Intel Xeon).", "phonopy, phonon spectrum and thermal properties from given force constants (7 atoms): 2 s on 4 vCPUs (Intel Xeon).", "phonopy, phonon spectrum and thermal properties from given force constants (7 atoms): 14 s on 1 vCPU (Intel Xeon).", "phonopy, phonon density of states from given force constants (7 atoms): 6 s on 1 vCPU (Intel Xeon).", "phonopy, phonon dispersion from given force constants (7 atoms): 1 s on 1 vCPU (Intel Xeon).", "Together these used 26 vCPU-hours."]}}